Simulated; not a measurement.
{"formula": "Sc5In", "space_group": "Cmmm", "property": "Bader charges", "method": {"name": "r²SCAN, with Bader's analysis of the density", "program": "our DFT code", "known_error": "In our tests on over 100 crystals, our DFT code's and VASP's mean charges of an element differed by 0.01 e in the median, and by about 0.3 e at most, in perchlorates, where our DFT code's match a calculation with all the electrons."}, "notes": ["A Bader charge is not an oxidation state: in a salt it's usually smaller, and in an alloy it also counts how the atoms share the space.", "Our own script averages the atoms' charges, and gives any maximum of the density on a bond between two like atoms of a non-metal or metalloid to those atoms.", "Electrons between the atoms, as in an electride, count as an atom's unless the density has a maximum there."], "caution": "Some of these results are doubtful; see the notes after them.", "structure": {"cell": {"a": 4.555, "b": 14.014, "c": 4.485}, "sites": [["Sc", "2a", 0, 0, 0], ["Sc", "4i", 0, 0.3324, 0], ["Sc", "4j", 0, 0.161, 0.5], ["In", "2c", 0.5, 0, 0.5]], "relaxed_in": "r²SCAN", "starting_structure": "a calculated one from the Alexandria database"}, "values": {"mean_charges_e": {"Sc": null, "In": -2.38}, "mean_basin_volumes_Å3": {"Sc": 19.5, "In": 40.6}, "electrons_outside_the_atoms_per_formula_unit": null}, "ground_state": {"method": "r²SCAN", "program": "our DFT code", "energy_above_hull_meV_per_atom": 43, "magnetic_order": "antiferromagnetic"}, "notes_on_the_results": {"notes": ["The density has maxima away from the nuclei, whose 0.60 electrons per formula unit belong to no atom.", "Some are so faint that a small change of the density could remove them. Sc has +0.60 e with them and about +0.48 without, so its charge is not settled.", "The basins leave out 3% of the cell, where the density is under 0.001 electrons per bohr³ or belongs to no atom.", "The remaining notes are on the crystal's structure and ground state.", "DFT often gives a metal weak moments that the real one lacks, so this one's may not be real.", "In its magnetic order, a distortion shifts atoms by up to 0.03 Å, which is averaged out in the structure that is given."]}, "run_times": {"this_property": ["Our DFT code, r²SCAN single point with Bader charges (12 atoms, 324 k-points, spin-polarised): 56 s on 16 vCPUs (AMD EPYC)."]}}